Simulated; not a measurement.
{"formula": "Li2CaZrF8", "space_group": "I-4", "property": "band gap", "method": {"name": "HSE06, without phonons or spin–orbit coupling, but for the values that name the coupling", "program": "dft"}, "notes": ["HSE06's band edges were sought on its k-mesh, at points where the ground state's bands lie at or near their edges, and where its own levels pointed to a narrower gap. So a place that symmetry doesn't fix is usually taken from those bands, and is only rough.", "Coordinates of k are in the reciprocal axes of the conventional cell."], "structure": {"cell": {"a": 5.098, "c": 10.529}, "sites": [["Li", "2a", 0, 0, 0], ["Li", "2c", 0, 0.5, 0.25], ["Ca", "2b", 0, 0, 0.5], ["Zr", "2d", 0, 0.5, 0.75], ["F", "8g", 0.1478, 0.2864, 0.9114], ["F", "8g", 0.1831, 0.7849, 0.321]], "relaxed_in": "r²SCAN", "starting_structure": "a calculated one, made by putting other elements into a structure from the Materials Project or the Crystallography Open Database and relaxing it with the learned potential PET-OMat"}, "values": {"band_gap_eV": 8.55, "gap_type": "indirect", "valence_top_at": "near k = (0.09, 0.22, 1)", "conduction_bottom_at": "zone-boundary point k = (0.5, 0.5, 0)", "least_direct_gap_eV": 8.59, "least_direct_gap_at": "near k = (0.16, 0.29, 1)", "band_gap_with_spin_orbit_eV": 8.55}, "ground_state": {"method": "r²SCAN", "program": "dft", "energy_above_hull_meV_per_atom": 0, "band_gap_eV": 6.95, "magnetic_order": "none"}, "notes_on_the_results": {"notes": ["Spin–orbit coupling doesn't change the gap in r²SCAN on this structure, and so is taken not to change HSE06's."], "on_the_method": {"known_error": "In our tests on 19 halides to which it gave over 6 eV, HSE06 was 2 eV narrower than the measured gap on average."}}, "run_times": {"this_property": ["HSE06 single point with band energies (12 atoms, 4×4×4 k-mesh, bands at 2 k-points): 15 s on 16 vCPUs (AMD EPYC).", "r²SCAN+SOC single point with band energies (12 atoms, 75 k-points, with a search for the band edges over many further k-points): 19 s on 16 vCPUs (AMD EPYC).", "Together these used 9.1 vCPU-minutes.", "Of these, the runs added for a study of the band edges with spin–orbit coupling (methods run: r²SCAN+SOC) used 5.1 vCPU-minutes.", "A calculation may also rest on runs that weren't added for it."]}}